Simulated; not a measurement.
{"formula": "BaEuPBr", "space_group": "R3m", "property": "orbital make-up of the electronic states", "method": {"name": "r²SCAN+rVV10, with Löwdin's projections of the states", "program": "our DFT code", "known_error": "In our tests on 61 crystals, our DFT code and VASP agreed within 0.05 eV on a centre and 1 point on a share nine times in ten, but another choice of orbitals often changes a share by 10 to 60% of itself, and typically moves a centre by 0.1 eV, or by 0.3 for an early metal's d and 0.7 for a metal's p."}, "notes": ["Our DFT code projects the states on free atoms' orbitals, made orthogonal by Löwdin's method, and our own script averages over energy, so counts and shares are approximate.", "A shell's centre is the mean energy of the middle 80% of its filled states, over all its element's atoms, and its marks are the means around their 10% and 90% points. Its count includes its share of the bonds, so a formally empty shell has one too.", "Energies are from the Fermi level, and states are counted down to −12 eV, or −17 for Ba 5p, Eu 5d, P 3p and Br 4p. A shell may have gaps between its marks, so its centre is a mean and needn't be a level. Weight in a distant band can pull a mark far out, and the centre too.", "Densities of states are of both spins, and are converged to about 5%, except beside narrow peaks and in dips. Those at the Fermi level are averaged over about 0.1 eV, so beside a steep edge they take in its tail.", "Most metals' empty p shells aren't projected on, so their neighbours' counts and shares take in part of that weight.", "The empty d shell of Ba is projected on for the shares, and not for the counts.", "The d shells of Ba and Eu are wide enough to take in part of the neighbours' states, so their weight in the filled states and at the Fermi level can be too high.", "These states are calculated without spin–orbit coupling, which would split Ba 5p, Br 4p and Eu 4f.", "The remaining notes are on the crystal's structure and ground state.", "r²SCAN can make the volume of a compound of divalent Eu 5% too small."], "caution": "Some of these results are doubtful; see the notes after them.", "structure": {"cell": {"a": 4.468, "c": 22.509}, "sites": [["Ba", "3a", 0, 0, 0], ["Eu", "3a", 0, 0, 0.477], ["P", "3a", 0, 0, 0.746], ["Br", "3a", 0, 0, 0.2324]], "relaxed_in": "r²SCAN+rVV10", "starting_structure": "a calculated one from the Open Quantum Materials Database"}, "values": {"filled_shells": {"Ba 5p": {"electrons_per_atom": 5.9, "centre_eV": -14.08, "lower_mark_eV": -14.3, "upper_mark_eV": -13.6}, "Eu 5d": {"electrons_per_atom": 1.3, "centre_eV": null, "lower_mark_eV": null, "upper_mark_eV": -1.2}, "Eu 4f": {"electrons_per_atom": 6.9, "centre_eV": -0.15, "lower_mark_eV": -0.2, "upper_mark_eV": -0.1}, "P 3p": {"electrons_per_atom": 4.4, "centre_eV": -1.92, "lower_mark_eV": -2.4, "upper_mark_eV": -1.6}, "Br 4p": {"electrons_per_atom": 5.5, "centre_eV": -5.65, "lower_mark_eV": -6.0, "upper_mark_eV": -5.3}}, "states_at_the_fermi_level_per_eV_per_atom": 0.4, "mean_states_per_eV_per_atom_in_ranges_from_the_fermi_level": {"−1.5 to 0 eV": 1.18, "−0.3 to 0 eV": 5.83, "0 to 0.3 eV": 0.12, "0 to 1.5 eV": 0.34}, "shares_at_the_fermi_level_percent": {"Eu 4f": 95, "Ba 5d": 2, "Eu 5d": 1, "P 3p": 1}, "states_at_the_fermi_level_per_eV_per_atom_of_its_element": {"Ba 5d": 0.028, "Eu 5d": 0.023, "Eu 4f": 1.5, "P 3p": 0.021, "Br 4p": 0.005}}, "ground_state": {"method": "r²SCAN+rVV10", "program": "our DFT code", "energy_above_hull_meV_per_atom": 23, "magnetic_order": "ferromagnetic", "kind_of_order_is_decided_in_this_method": false}, "notes_on_the_results": {"notes": ["Part of Eu 5d lies far down, among the s bands, which pull its lower mark down to −9.2 eV, and can pull its centre too, which comes out at −3.57 eV, so neither is given as a value.", "Averaged over about 0.1 eV, the curve that gives the ranges' means has 2.211 at its own Fermi level, so the figures at the Fermi level depend much on how the states are smeared and sampled.", "Within 1.5 eV of the Fermi level the density of states, per eV and atom and averaged over about 0.1 eV, is highest (8.09) at −0.15 eV. It stays above half of that from −0.23 to −0.03 eV. Unaveraged, it is under 0.002, as in a gap or a very light band, from about −1.44 to −0.29 eV.", "The remaining notes are on the crystal's structure and ground state.", "The magnetic order is undecided, since the lowest states are too close to rank with confidence.", "r²SCAN puts europium's filled 4f states too high, which often closes a gap, and then makes its magnetic order unreliable. In that functional the crystal's electrons nearly fill whole bands, so the real one may well be a semiconductor.", "r²SCAN+rVV10 can choose the wrong magnetic order in a metal."]}, "run_times": {"this_property": ["Our DFT code, r²SCAN+rVV10 single point with density of states, 2 runs (4 atoms, 9×9×9 k-mesh, 17×17×17 k-mesh for the density of states, spin-polarised): 98 s to 1.7 min each on 16 vCPUs (Intel Xeon).", "Of these, the runs added for the analysis of the shells (methods run: r²SCAN+rVV10) used 27 vCPU-minutes.", "Of these, the runs added for the analysis of the Fermi level (methods run: r²SCAN+rVV10) used 26 vCPU-minutes.", "A calculation may also rest on runs that weren't added for it."]}}